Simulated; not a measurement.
{"material": "amorphous Si₄₀Y₃₂B₂₈ oxide", "family": "silicate glasses and oxynitrides", "design": {"base": "B", "second": "Si", "second_percent": 40, "third": "Y", "third_percent": 32, "fourth": null, "fourth_percent": 0, "nitrogen": 0}, "nominal_atomic_percent": {"B": 10.37, "O": 62.96, "Si": 14.81, "Y": 11.85}, "method": "One cell of this glass, which learned potentials quenched from the melt and DFT then relaxed. One cell's values scatter about the glass's. Springs kept the hot anions from pairing. So fast a quench leaves more disorder than a real glass has, and the composition may really crystallise or unmix. VASP then calculated the cells in r²SCAN+rVV10 at one k-point, without spin. A cell counts as relaxed if no force is over 0.15 eV/Å. A learned potential proposes how the ions follow a strain or a field, and directions in which it slides are pinned. That can leave one cell's modulus a fifth too high. The moduli are Voigt's averages, an upper bound. Neighbours are counted within 1.32 times the cation's usual distance to its three nearest anions, and their means are over the cations. The mean bond length averages each kind of bond's median. The formation energy is from the elements' crystals and molecules, whose runs had their own cutoff and k-meshes, with no correction. The electrons' responses are plain r²SCAN's. The spectrum is of independent electrons on a finer mesh, with the empty bands raised by HSE06's shift. Tauc's line is fitted where α is 30,000 to 200,000 per cm, and no gap is given where it ends well below the cells' lowest transitions. The index is at 633 nm, from ε∞ in a finite field, with that spectrum's dispersion.", "check_against_measurements": {"summary": "Against measurements on dense films and bulk glasses of oxides and oxynitrides, this method's mean error, and its root-mean-square error in a change, were: density 1% low and 5% (45 cases); Young's modulus 18% low and 21% (29 cases); index 1% high and 3% (34 cases); dielectric constant κ 3% low and 37% (76 cases); Tauc gap 13% low and 23% (31 cases, and 1 with no value). Over amorphous materials of all sorts, they were 1% high and 2% for 50 bond lengths, and 1% high and 13% for 53 coordination numbers. No formation energy or thermal conductivity was compared.", "properties": {"density": {"bar": "met", "least_change_taken_as_resolved": "12%"}, "Young's modulus": {"bar": "missed, with an error in a change of 21% (23% among films), against a bar of 11% and 64% for predicting no change", "least_change_taken_as_resolved": "26%"}, "refractive index": {"bar": "missed, with an error in a change of 4.1% among films, against a bar of 3.5% and 19% for predicting no change", "least_change_taken_as_resolved": "7%"}, "dielectric constant κ": {"bar": "missed, with an error in a change of 37% (45% among films), against a bar of 15% and 90% for predicting no change", "least_change_taken_as_resolved": "57%"}, "Tauc gap": {"bar": "missed, with an error in a change of 23%, against a bar of 9% and 39% for predicting no change", "least_change_taken_as_resolved": "26%"}, "mean bond length": {"bar": "missed, with an error in a change of 2.7% among films, against a bar of 2% and 22% for predicting no change", "least_change_taken_as_resolved": "4%"}, "mean coordination number": {"bar": "missed, with an error in a change of 13% (15% among films), against a bar of 10% and 69% for predicting no change", "least_change_taken_as_resolved": "17%"}}}, "atoms_in_the_cell": {"B": 10, "O": 63, "Si": 15, "Y": 12}, "density_g_per_cm3": 3.184, "youngs_modulus_gpa": 69.114, "mean_coordination": 4.378, "mean_bond_length_angstrom": 1.872, "formation_energy_ev_per_atom": -3.133, "static_dielectric_constant": 7.779, "refractive_index": 1.643, "tauc_gap_ev": 6.517, "bulk_modulus_gpa": 54.683, "shear_modulus_gpa": 26.802, "electronic_dielectric_constant": 2.655, "hse06_gap_between_levels_at_gamma_ev": 5.743, "failures": [], "structure_from_the_learned_potential": {"cubic_cell_side_angstrom": 11.072, "positions_angstrom": {"B": [[6.197, 1.916, 10.909], [5.078, 9.963, 10.851], [7.983, 6.704, 3.075], [4.916, 2.557, 5.139], [8.522, 5.198, 0.914], [3.311, 9.551, 1.358], [9.61, 10.008, 10.88], [0.522, 7.87, 1.904], [3.827, 4.903, 1.414], [11.005, 4.84, 7.338]], "O": [[9.169, 10.441, 0.975], [5.673, 2.511, 6.395], [0.681, 5.052, 4.518], [1.01, 4.485, 7.851], [1.812, 9.773, 7.918], [7.964, 8.19, 2.794], [5.521, 2.173, 4.02], [8.318, 2.639, 5.95], [4.706, 10.615, 9.743], [6.689, 6.581, 10.232], [6.487, 6.403, 3.413], [6.649, 1.202, 0.941], [7.95, 10.976, 3.527], [9.353, 3.156, 2.679], [6.777, 1.964, 9.693], [9.688, 8.837, 7.595], [1.481, 1.706, 6.86], [2.674, 6.796, 9.899], [6.849, 4.524, 5.18], [2.846, 9.8, 2.701], [4.123, 4.894, 8.7], [5.936, 8.874, 10.726], [4.93, 5.394, 0.791], [0.983, 7.498, 0.663], [7.06, 4.197, 7.878], [3.818, 1.557, 8.307], [10.415, 0.327, 6.085], [1.603, 1.79, 10.422], [4.814, 7.547, 8.661], [7.818, 4.299, 0.252], [2.774, 1.38, 3.018], [2.632, 5.598, 1.259], [0.24, 9.19, 2.082], [10.975, 10.11, 10.584], [10.121, 2.349, 0.337], [3.778, 3.828, 2.247], [3.637, 3.073, 5.284], [5.089, 2.69, 0.058], [3.984, 10.908, 4.741], [2.34, 7.184, 4.668], [7.215, 8.477, 8.308], [5.979, 9.309, 3.981], [3.567, 8.07, 1.097], [8.765, 9.422, 10.015], [4.574, 10.258, 1.049], [4.541, 5.958, 5.156], [8.432, 9.22, 5.207], [0.252, 2.43, 4.609], [2.929, 6.671, 7.168], [8.04, 10.968, 7.957], [1.392, 11.005, 4.759], [8.849, 6.171, 4.053], [0.418, 6.987, 2.897], [6.03, 10.652, 6.259], [4.255, 8.57, 5.833], [9.901, 5.161, 6.782], [9.94, 5.103, 0.963], [11.023, 7.501, 5.511], [8.002, 6.219, 1.669], [2.276, 10.028, 0.39], [0.806, 3.266, 1.625], [0.554, 0.626, 1.55], [6.78, 6.99, 6.021]], "Si": [[0.617, 1.22, 5.618], [2.707, 11.018, 3.763], [2.496, 6.986, 0.418], [0.664, 1.931, 0.579], [5.087, 9.837, 5.246], [10.248, 3.616, 1.415], [8.492, 9.508, 8.445], [6.163, 6.003, 4.964], [0.805, 6.675, 4.43], [7.617, 9.39, 3.818], [3.558, 7.123, 5.732], [6.209, 7.846, 9.394], [0.733, 10.206, 0.916], [3.63, 6.43, 8.634], [7.02, 3.514, 6.463]], "Y": [[2.079, 3.46, 3.638], [6.155, 4.366, 9.881], [0.456, 9.452, 6.481], [8.845, 7.283, 6.187], [5.78, 0.746, 8.174], [2.947, 3.239, 7.456], [4.737, 1.809, 2.056], [8.577, 1.118, 1.833], [9.606, 4.093, 4.67], [8.253, 0.367, 5.814], [2.494, 0.113, 9.256], [5.987, 7.195, 1.298]]}}, "structure_relaxed_by_dft": {"cubic_cell_side_angstrom": 11.075, "positions_angstrom": {"B": [[6.179, 1.917, 10.903], [5.075, 9.964, 10.859], [7.992, 6.703, 3.071], [4.93, 2.552, 5.133], [8.513, 5.188, 0.906], [3.309, 9.544, 1.367], [9.602, 10.035, 10.896], [0.508, 7.867, 1.899], [3.823, 4.9, 1.415], [11.013, 4.848, 7.35]], "O": [[9.151, 10.484, 0.982], [5.697, 2.486, 6.391], [0.683, 5.05, 4.526], [1.03, 4.504, 7.84], [1.841, 9.78, 7.911], [7.98, 8.19, 2.784], [5.536, 2.178, 4.008], [8.334, 2.646, 5.948], [4.704, 10.616, 9.75], [6.697, 6.578, 10.237], [6.479, 6.418, 3.418], [6.632, 1.203, 0.936], [7.967, 10.981, 3.532], [9.354, 3.185, 2.678], [6.753, 1.959, 9.682], [9.699, 8.844, 7.601], [1.476, 1.736, 6.844], [2.671, 6.805, 9.888], [6.835, 4.516, 5.177], [2.843, 9.79, 2.713], [4.129, 4.903, 8.696], [5.937, 8.872, 10.726], [4.932, 5.4, 0.803], [0.978, 7.505, 0.654], [7.058, 4.206, 7.874], [3.818, 1.558, 8.311], [10.415, 0.317, 6.089], [1.635, 1.79, 10.456], [4.824, 7.547, 8.657], [7.81, 4.271, 0.259], [2.772, 1.379, 3.024], [2.624, 5.588, 1.238], [0.226, 9.19, 2.083], [10.972, 10.136, 10.602], [10.141, 2.351, 0.344], [3.774, 3.829, 2.26], [3.651, 3.067, 5.292], [5.077, 2.71, 0.056], [3.995, 10.913, 4.737], [2.339, 7.185, 4.65], [7.227, 8.474, 8.315], [5.991, 9.313, 3.963], [3.562, 8.062, 1.093], [8.77, 9.433, 10.026], [4.575, 10.252, 1.059], [4.535, 5.95, 5.155], [8.433, 9.213, 5.211], [0.236, 2.419, 4.595], [2.928, 6.682, 7.16], [8.042, 10.972, 7.962], [1.398, 11.008, 4.769], [8.85, 6.164, 4.058], [0.409, 6.978, 2.892], [6.039, 10.635, 6.258], [4.259, 8.566, 5.813], [9.906, 5.165, 6.793], [9.94, 5.111, 0.937], [11.021, 7.495, 5.513], [7.99, 6.201, 1.671], [2.277, 10.029, 0.401], [0.813, 3.28, 1.645], [0.564, 0.63, 1.578], [6.78, 6.983, 6.03]], "Si": [[0.61, 1.216, 5.614], [2.709, 11.015, 3.768], [2.487, 6.984, 0.406], [0.683, 1.934, 0.605], [5.097, 9.833, 5.233], [10.261, 3.631, 1.41], [8.5, 9.513, 8.453], [6.16, 6.0, 4.966], [0.802, 6.675, 4.425], [7.633, 9.39, 3.812], [3.554, 7.123, 5.719], [6.215, 7.846, 9.398], [0.734, 10.216, 0.93], [3.629, 6.44, 8.625], [7.026, 3.511, 6.463]], "Y": [[2.087, 3.46, 3.663], [6.151, 4.368, 9.881], [0.469, 9.444, 6.493], [8.848, 7.28, 6.2], [5.771, 0.732, 8.166], [2.956, 3.242, 7.462], [4.73, 1.815, 2.054], [8.547, 1.149, 1.851], [9.612, 4.092, 4.678], [8.26, 0.366, 5.821], [2.497, 0.112, 9.262], [5.986, 7.198, 1.303]]}}, "run_times": ["melt and quench on the learned potential PET-MAD-S 1.6 (with VASP's single points, to correct its pressure), 6 runs (97 to 100 atoms): 5,455 to 7,340 s each on 4 vCPUs (AMD EPYC, Intel Xeon).", "r²SCAN+rVV10 relaxation in VASP, 6 runs (97 to 100 atoms): 417 to 5,673 s each on 16 vCPUs (AMD EPYC).", "r²SCAN response to a field in VASP, 4 runs (97 to 100 atoms): 742 to 2,798 s each on 16 vCPUs (AMD EPYC, Intel Xeon).", "r²SCAN+rVV10 force constants in VASP, 4 runs (97 to 100 atoms): 457 to 810 s each on 16 vCPUs (AMD EPYC).", "r²SCAN+rVV10 elastic constants in VASP, 6 runs (97 to 100 atoms): 502 to 1,386 s each on 16 vCPUs (AMD EPYC, Intel Xeon).", "HSE06 levels in VASP, 4 runs (97 to 100 atoms): 141 to 290 s each on 16 vCPUs (AMD EPYC, Intel Xeon).", "r²SCAN optical spectrum in VASP, 4 runs (97 to 100 atoms): 523 to 843 s each on 16 vCPUs (AMD EPYC, Intel Xeon).", "r²SCAN response to a field in VASP (again, by damped steps, as the Born charges had missed their sum rule) (100 atoms): 2,861 s on 16 vCPUs (AMD EPYC)."]}